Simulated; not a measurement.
{"formula": "PuCl2", "space_group": "P-3m1", "property": "band gap", "method": {"name": "HSE06, without phonons or spin–orbit coupling", "program": "dft"}, "notes": ["HSE06 exaggerates a metal's splitting of the spins, and can make a half-metal of one that really has no such gap, or no moments.", "The calculation keeps the crystal's symmetry, so it could miss a gap that needs orbitals or charges to order, or atoms to pair.", "The remaining notes are on the crystal's structure and ground state.", "A partly filled 5f shell has several states in r²SCAN, and a calculation can end in one that is up to 0.1 eV per atom above the lowest, with another gap and another ranking of the magnetic orders. In our tests, r²SCAN's volumes for metals with moments on plutonium ran from 6% too small to 10% too large. In our tests, r²SCAN put plutonium's dihalides, Pu₂Cl₅ and Pu₂Br₅ 50 to 150 meV per atom below mixtures of the metal and the trihalide. That is doubtful, since a study of the phase diagram of Pu and PuCl₃ found no lower chloride (Los Alamos report LADC-5728).", "The ground state's moments on plutonium are the spins alone, without the orbital moments that spin–orbit coupling brings. The real moments on plutonium, and their order, may be quite different, and in many such metals they vanish.", "DFT can miss strong correlation in the 5f bands of plutonium, so the real states at the Fermi level may be quite different.", "Without a U, r²SCAN+rVV10 can turn an insulating oxide or halide with moments into a metal.", "r²SCAN+rVV10 can give a metal moments that are too large, or that the real one lacks, and can choose the wrong order."], "caution": "Some of these results are doubtful; see the notes after them.", "structure": {"cell": {"a": 3.749, "c": 6.481}, "sites": [["Pu", "1a", 0, 0, 0], ["Cl", "2d", "1/3", "2/3", 0.276]], "relaxed_in": "r²SCAN+rVV10", "starting_structure": "a calculated one from the Alexandria database"}, "values": {"band_gap_eV": 0.0, "gap_of_one_spin_eV": 5.81}, "ground_state": {"method": "r²SCAN+rVV10", "program": "dft", "energy_above_hull_meV_per_atom": 110, "band_gap_eV": 0.0, "band_gap_with_spin_orbit_eV": 0.0, "magnetic_order": "ferromagnetic", "kind_of_order_is_decided_in_this_method": false}, "notes_on_the_results": {"notes": ["It is a half-metal in HSE06: the minority spin has a gap of 5.81 eV, with the Fermi level about 5.1 eV above the gap's lower edge.", "HSE06's state is the lower of two that were found with the d or f orbitals filled differently, by 27 meV per atom.", "In r²SCAN+rVV10 it is a half-metal too.", "The remaining notes are on the crystal's structure and ground state.", "Another structure of this formula, one from the Materials Project in space group P4_2/mnm, lies 11 meV per atom below the crystal.", "The magnetic order is undecided, since the lowest states are too close to rank with confidence.", "Spin–orbit coupling takes the ground state's density of states at the Fermi level from 0.30 to 0.16 per eV per atom."], "on_the_method": {"known_error": "In our tests HSE06 and r²SCAN disagreed on which magnets are half-metals, as on Co₂MnSi and Co₂FeSi, and we have no test of one spin's gap against measurement."}}, "run_times": {"this_property": ["HSE06 single point with band energies, 2 runs (3 atoms, 243 k-points, bands at 8 k-points, spin-polarised): 2.2 to 9.7 min each on 16 vCPUs (AMD EPYC).", "PBEsol+U single point, 3 runs (3 atoms, 36 k-points, spin-polarised): 5 to 7 s each on 4 vCPUs (Intel Xeon), summing to 19 s.", "PBEsol+U search for the lowest filling of the orbitals (3 atoms, 36 k-points, spin-polarised, light settings): 24 s on 4 vCPUs (Intel Xeon).", "HSE06 single point with band energies, with its SCF unconverged, 4 runs (3 atoms, 243 k-points, bands at 8 k-points, spin-polarised): 16 to 32 s each on 16 vCPUs (AMD EPYC), summing to 91 s.", "Together these used 3.6 vCPU-hours."]}}